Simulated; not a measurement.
{"formula": "MnHfSnO6", "space_group": "P4_2nm", "property": "altermagnetism and spin splitting", "method": {"name": "r²SCAN+U (U = 1.7 eV on Mn)", "program": "dft", "known_error": "Its classing of a given order agreed with a second analysis for all 137 antiferromagnets in our tests, so it is as sure as the calculated order and structure."}, "notes": ["The values leave out spin–orbit coupling.", "The remaining notes are on the crystal's structure and ground state.", "In our tests on oxides, the gap in r²SCAN with a U missed measured ones by 0.5 eV on average, and was about as often too wide as too narrow.", "r²SCAN+U can choose the wrong magnetic order, or give one to a crystal that really has none."], "values": {"is_altermagnet": false, "largest_spin_moment_within_a_sphere_μB": 2.65, "best_other_order_less_best_altermagnet_meV_per_magnetic_atom": -5.9}, "structure": {"cell": {"a": 4.677, "c": 9.297}, "sites": [["Mn", "2a", 0, 0, 0], ["Hf", "2a", 0, 0, 0.3328], ["Sn", "2a", 0, 0, 0.6656], ["O", "4c", 0.1894, 0.1894, 0.1562], ["O", "4c", 0.1868, 0.1868, 0.8428], ["O", "4c", 0.2096, 0.2096, 0.4996]], "relaxed_in": "r²SCAN+U (U = 1.7 eV on Mn)", "starting_structure": "a calculated one from the Alexandria database"}, "ground_state": {"method": "r²SCAN+U", "program": "dft", "energy_above_hull_meV_per_atom": 72, "magnetic_order": "antiferromagnetic"}, "notes_on_the_results": {"notes": ["In the calculated order, spins are opposed in all of the Mn–Mn pairs at 4.68 Å and in half at 5.70 Å. The real crystal's pattern can be another.", "It isn't an altermagnet, since a translation takes one spin's atoms to the other's, which makes the two spins' bands the same at every k-point. Of the orders that were searched, the best altermagnet lies 5.9 meV per Mn higher. That compares the best order of each sort on the structure and k-points of the search's rougher runs, and so leaves out what each gains by relaxing."]}}